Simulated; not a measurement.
{"formula": "ZnCoFe4O8", "space_group": "F-43m", "property": "relaxed structure and formation energy", "method": {"name": "r²SCAN+U (U = 2.3 eV on Co and 2.5 eV on Fe)", "program": "dft", "known_error": "On oxides and halides with a U in our tests, it missed measured formation enthalpies by 0.03 eV per atom and volumes by 1% on average. Its competing phases and elements may have used any of our builds. Put on one zero, their energies agreed within 0.13 meV per atom in nine of ten, but about one magnetic run in fifty ended in another state."}, "notes": ["A learned potential took the relaxation's first steps, and DFT finished it. No distortion of lower symmetry was looked for, except any that an order of spins or orbitals brings, so the crystal may be unstable against one.", "The hull is built from a list of measured and predicted phases of these elements, in the same method. Most of those were relaxed by a learned potential and then loosely by DFT, which in a few left the potential's cell as it was.", "The energies of the metals with a U, and of O₂, F₂ and Cl₂, each have a shift that is fitted to measured formation enthalpies.", "A label such as O1 counts that element's sites, in the structure's order.", "The formation energy is relative to hcp Zn, Co's fitted energy, Fe's fitted energy and O₂'s fitted energy.", "The relaxed crystal is itself among the listed phases, one from the Materials Project.", "In our tests on oxides, the gap in r²SCAN with a U missed measured ones by 0.5 eV on average, and was about as often too wide as too narrow.", "r²SCAN+U can choose the wrong magnetic order, or give one to a crystal that really has none."], "caution": "Some of these results are doubtful; see the notes after them.", "structure": {"cell": {"a": 8.453}, "sites": [["Zn", "4a", 0, 0, 0], ["Co", "4c", 0.25, 0.25, 0.25], ["Fe", "16e", 0.6248, 0.6248, 0.6248], ["O", "16e", 0.3848, 0.3848, 0.3848], ["O", "16e", 0.8652, 0.8652, 0.8652]], "relaxed_in": "r²SCAN+U (U = 2.3 eV on Co and 2.5 eV on Fe)", "before_relaxation": {"source": "a calculated one from the Materials Project", "space_group": "F-43m", "cell": {"a": 8.544}, "sites": [["Zn", "4a", 0, 0, 0], ["Co", "4c", 0.25, 0.25, 0.25], ["Fe", "16e", 0.625, 0.625, 0.625], ["O", "16e", 0.3852, 0.3852, 0.3852], ["O", "16e", 0.8648, 0.8648, 0.8648]]}}, "values": {"formation_energy_eV_per_atom": -1.647, "energy_above_hull_meV_per_atom": 6, "band_gap_eV": 1.14, "gap_is_direct": false, "least_direct_gap_eV": 1.93, "density_g_per_cm3": 5.23, "volume_Å3_per_atom": 10.79, "magnetic_order": "ferrimagnetic", "kind_of_order_is_decided_in_this_method": true, "net_moment_μB_per_formula_unit": 17.0, "dimensions_of_bonding": 3, "is_polar": false, "nearest_neighbours_Å": {"Co–O": 1.97, "Zn–O": 1.97, "Fe–O": 2.03}, "neighbours": {"Zn": "4 O at 1.97 Å [ZnO₄ tetrahedron]", "Co": "4 O at 1.97 Å [CoO₄ tetrahedron]", "Fe": "6 O (3 at 2.03 and 3 at 2.04 Å) [FeO₆ octahedron, angles 85 to 95°]", "O1": "1 Co at 1.97 Å and 3 Fe at 2.03 Å", "O2": "1 Zn at 1.97 Å and 3 Fe at 2.04 Å"}, "shortest_distances_of_other_pairs_Å": {"Fe–Fe": 2.98, "Co–Fe": 3.5, "Zn–Fe": 3.5, "Zn–Co": 3.66}, "lowest_mixture_of_other_formulas": [{"formula": "ZnFe2O4", "space_group": "Fd-3m", "share_of_atoms": 0.5, "formation_energy_eV_per_atom": -1.705, "structure_is_from": "the Materials Project"}, {"formula": "CoFe2O4", "space_group": "Imma", "share_of_atoms": 0.5, "formation_energy_eV_per_atom": -1.6, "structure_is_from": "the Materials Project"}], "energy_above_that_mixture_meV_per_atom": 6}, "measured": ["Measured on ZnFe4CoO8 (alloy, Fd-3m): band gap 1.31 eV (diffuse reflectance).", "Measured on Co0.5Zn0.5Fe2O4 (alloy, Fd-3m): saturation moment per atom 0.8286 μB (nanostructure, 4 K, VSM to 10 T)."], "notes_on_the_results": {"notes": ["Through its 4 O, Zn shares corners with 12 Fe. Through its 4 O, Co shares corners with 12 Fe. Through its 6 O, Fe shares edges with 6 Fe, and corners with 3 Zn and 3 Co.", "Learned potentials relaxed some other structures of this formula and put them higher, and DFT didn't calculate them, so one may still be lower. The nearest is in space group R3m, and is estimated to lie about 45 meV per atom higher.", "Occupations of the d shells' natural orbitals, out of 1 for each spin, with U = 2.3 eV on Co and 2.5 eV on Fe: Co, majority 0.99 × 5 and minority 1.00 × 2, 0.10 × 3; Fe, majority 1.00 × 3, 0.99 × 2 and minority 0.28 × 2, 0.08 × 3.", "The electrons with a U may settle in several states, and this is the lowest that a search found in this cell.", "The band gap runs from the top of the valence bands at Γ in the majority spin to the bottom of the conduction bands at Γ in the other. The least direct gap within one spin lies at Γ."]}, "run_times": {"relaxation_and_ground_state": ["r²SCAN+U single point, 18 runs: from 5 s (14 atoms, 4×4×4 k-mesh, light settings) to 39 s (28 atoms, 32 k-points, spin-polarised, light settings) on 4 vCPUs, summing to 4.9 min.", "r²SCAN+U single point (28 atoms, 32 k-points, spin-polarised, light settings): 10 s on 16 vCPUs (AMD EPYC).", "r²SCAN+U search for the lowest filling of the orbitals, 2 runs (14 atoms, 16 k-points, spin-polarised, light settings): 6 to 21 s each on 4 vCPUs.", "r²SCAN+U relaxation, 2 runs (14 atoms, 4×4×4 k-mesh, spin-polarised, 5 steps): 15 to 29 s each on 4 vCPUs.", "r²SCAN+U single point with band energies, 2 runs (14 atoms, 7×7×7 k-mesh, spin-polarised): 18 s (bands at 11 k-points) and 20 s (bands at 32 k-points) on 4 vCPUs (Intel Xeon 6975P-C).", "Together these used 30 vCPU-minutes."]}}